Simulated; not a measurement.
{"material": "amorphous Si₆₂Mg₃₁Ti₇ oxide", "family": "silicate, aluminate and oxynitride glasses", "design": {"Al": 0, "Mg": 31, "Sr": 0, "La": 0, "Y": 0, "Sc": 0, "Ta": 0, "Ti": 7, "nitrogen": 0}, "nominal_atomic_percent": {"Si": 23.05, "Mg": 11.52, "Ti": 2.6, "O": 62.83}, "method": "A learned potential (a NEP fitted to r²SCAN) cooled 16 melts of about 399 atoms from 3916 K at 7 K/ps in LAMMPS. Anions were kept from pairing in the melts, and any percentage of N in the name is of the anions. The densities and neighbours are the potential's, at 300 K, over the 16 that stayed amorphous. The mean coordination counts the anions around a cation, which lie within 2.7 Å of Mg, 2.1 Å of Si and 2.55 Å of Ti. The neighbours are counted in the same way. The rest are means over small cells, which the potential quenched faster. r²SCAN in the DFT code relaxed the atoms without spin, in a cell whose volume the potential had set, and HSE06 was run on the result. A gap lies between a cell's highest filled and lowest empty levels at Γ, so tail and defect states count. The formation energy is from the elements' crystals and O₂ and N₂ molecules, with no correction. The quench is many orders of magnitude faster than any real melt's, and the glass has no hydrogen or pores, so a deposited film may be denser or lighter. This composition may crystallise or unmix when it is really melted.", "check_against_measurements": {"summary": "This method's density was compared with 56 measurements on bulk silicate, aluminate and oxynitride glasses, of which 23 were new after the potential's last refit. It was 4% low on average and 11% low at worst, in the only glass with Ta, and a change between two glasses was off by 3.7% (root mean square). Only one glass had Ti, and every one with nitrogen also had Mg, Sr, Sc, Y or La. The number density is the same quantity over the known mean mass, so it has the same errors. No deposited film was compared, and nor was any gap, formation energy or coordination number.", "properties": {"density": {"bar": "met", "least_change_taken_as_resolved": "8%"}, "number density": {"bar": "met", "least_change_taken_as_resolved": "8%"}}}, "density_g_per_cm3": {"mean": 2.492, "standard_error": 0.012}, "atoms_per_nm3": {"mean": 72.965, "standard_error": 0.349}, "mean_coordination": {"mean": 4.259, "standard_error": 0.011}, "formation_energy_ev_per_atom": {"mean": -2.924, "standard_error": 0.003}, "r2scan_gap_ev": {"mean": 3.353, "standard_error": 0.202}, "hse06_gap_ev": {"mean": 4.706, "standard_error": 0.191}, "each_glass_density_g_per_cm3": [2.441, 2.564, 2.412, 2.518, 2.518, 2.455, 2.515, 2.538, 2.484, 2.561, 2.431, 2.446, 2.485, 2.495, 2.465, 2.55], "neighbours": {"Mg": {"O": {"number": 4.647, "distance_angstrom": 2.079}}, "Si": {"O": {"number": 4.005, "distance_angstrom": 1.629}}, "Ti": {"O": {"number": 4.789, "distance_angstrom": 1.92}}}, "small_cells": {"asked": 6, "relaxed": 6, "with_hse06": 6, "whose_relaxation_ended_early": 0, "with_crystalline_order": 0}, "run_times": ["a learned potential's quench at 7 K/ps in LAMMPS, 4 melts to a run, 4 runs (398 to 401 atoms): 3,103 to 3,426 s each on 4 vCPUs (AMD EPYC).", "a learned potential's quench of 6 small cells in LAMMPS (78 atoms): 155 s on 4 vCPUs (AMD EPYC).", "r²SCAN relaxation, 6 runs (78 atoms): 21 to 88 s each on 16 vCPUs (AMD EPYC, Intel Xeon).", "r²SCAN single point, 6 runs (78 atoms): 5 to 12 s each on 16 vCPUs (AMD EPYC, Intel Xeon).", "HSE06 single point, 6 runs (78 atoms): 14 to 20 s each on 16 vCPUs (AMD EPYC, Intel Xeon)."]}